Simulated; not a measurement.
{"material": "Ir₂Si on GaN(000-1)", "family": "contacts to nitride semiconductors", "design": {"semiconductor": "GaN", "face": "(000-1)", "contact": "Ir2Si"}, "name": "Ir₂Si on GaN(000-1)", "semiconductor": "GaN", "semiconductor_face": "(000-1)", "contact": "Ir2Si", "contact_structure": "Co₂Si type", "contact_space_group": "Pnma", "spin": "none, so any magnetic order is left out", "terminating_element": null, "segregated_element": null, "method": "Periodic cells of alternating semiconductor and contact, each with two interfaces and its own orientation of the contact, which takes the strain. The learned potential PET-MAD chose each cell's endings and arrangement. Our DFT code then relaxed all but the semiconductor's middle in r²SCAN (PAW, 480 eV). A barrier joins r²SCAN's Fermi level to the bulk's HSE06 band edges through the electrostatic potential in that middle, with spin–orbit coupling in the valence edge. It is the named face's, and the interface energy is the mean of that face's and the opposite one's. The interface energy is against the bulk semiconductor and the strained contact, whose strain energy is the learned potential's, at the chemical potentials given, which are in the middle of any range that is left free, and against the pure element for any added atoms. That with no reservoir has each cell at the potentials that favour it least, of those that the two crystals allow. A relaxation has settled once its forces are under 0.12 eV/Å and the next step promises under 0.03 eV, or once they are under 0.35 eV/Å and two steps have gained under 0.03 eV.", "check_against_measurements": {"summary": "This method failed its comparison with measurements on such contacts. Against published electron barriers of 13 contacts on GaN and AlN, it was 1.16 eV off (root mean square), though studies of n-type and p-type layers differ by more than that among themselves. Within one study, the difference between two contacts was 1.00 eV off, which is worse than the 0.42 eV of predicting none. AlGaN₂, BN, most compounds and interface energies are unchecked. That comparison came before the search was made to favour stoichiometric faces, and a rerun of most of its cases was still worse than predicting none. The calculated gaps of GaN and AlN are 3.15 and 5.61 eV, against a measured 3.43 (Liu et al., MRS Proceedings) and 6.02 (Physical Review B 82, 075208, 2010). So these values are this method's, and aren't known to be a real contact's.", "properties": {}}, "notes": ["with one cell, the barrier is that of the arrangement found, and another search could give a different one", "on this polar face the barrier is rough, as the potential's slope in the semiconductor's middle is followed in a straight line to the face", "every interface is clean and at 0 K; the search lets the outer 3 to 4 Å of each crystal mix, which for a reactive metal can take up most or all of the contact, as that may be only 11 Å thick", "the search is short and can miss the lowest arrangement, and the barriers have no image lowering or band bending", "the k-mesh is shifted to leave out the zone's centre, so states at a band's very edge aren't sampled; a negative barrier means that the Fermi level lies in the band, and its size is rough", "VASP supplied the band edges' small steps from the k-mesh to the true extrema, and the spin–orbit shift", "in choosing the cells, any more or less N than a stoichiometric face has was priced at whichever end of the semiconductor's range of chemical potentials favours it least", "the search could add or remove outer atoms, so the element that meets the contact needn't be the one that usually ends this face"], "electron_barrier_eV": 0.4, "hole_barrier_eV": 2.75, "hse06_band_gap_eV": 3.15, "interface_energy_J_per_m2": 1.4, "interface_energy_with_no_reservoir_J_per_m2": 1.83, "values_are": "means over the cells", "cells_without_a_result": 0, "barrier_standard_error_eV": 0.27, "barrier_standard_error_is": "from the 0.27 eV by which such a contact's cells usually scatter", "chemical_potentials_against_the_elements_eV": {"Ga": -0.65, "N": -0.65, "Ir": -0.37, "Si": -0.74}, "cells": [{"contact_face": "(100)", "contact_strains_percent": [5.9, -4.8], "area_angstrom2": 61.6, "formula": "Ga63Ir41N63Si25", "electron_barrier_eV": 0.4, "hole_barrier_eV": 2.75, "interface_energy_J_per_m2": 1.4, "rough_electron_barrier_at_the_opposite_face_eV": 1.57, "k_mesh": [4, 4, 1], "largest_force_eV_per_angstrom": 0.11, "relaxation_settled": true, "thickest_mixed_layer_angstrom": 0.0, "contact_atoms": 66, "contact_atoms_over_3.6_angstrom_from_the_semiconductors": 45, "structure_from_the_learned_potential": {"lattice_angstrom": [[6.377, 5.523, 0.0], [-7.971, 2.761, 0.0], [1.799, 1.691, 38.715]], "species": ["Si", "Si", "Ir", "Ir", "Ir", "Ir", "Ir", "Ir", "Ir", "Ir", "Si", "Si", "Ir", "Si", "Si", "Ga", "N", "Ga", "Ga", "Ga", "Ga", "Ga", "Ga", "N", "N", "N", "N", "N", "N", "Ga", "Ga", "Ga", "Ga", "Ga", "Ga", "Ga", "N", "N", "N", "N", "N", "N", "N", "Ga", "Ga", "Ga", "Ga", "Ga", "Ga", "Ga", "N", "N", "N", "N", "N", "N", "N", "Ga", "Ga", "Ga", "Ga", "Ga", "Ga", "Ga", "N", "N", "N", "N", "N", "N", "N", "Ga", "Ga", "Ga", "Ga", "Ga", "Ga", "Ga", "N", "N", "N", "N", "N", "N", "N", "Ga", "Ga", "Ga", "Ga", "Ga", "Ga", "Ga", "N", "N", "N", "N", "N", "N", "N", "Ga", "Ga", "Ga", "Ga", "Ga", "Ga", "Ga", "N", "N", "N", "N", "N", "N", "N", "Ga", "Ga", "Ga", "Ga", "Ga", "Ga", "Ga", "N", "N", "N", "N", "N", "N", "N", "Ga", "Ga", "Ga", "Ga", "Ga", "Ga", "Ga", "N", "N", "N", "N", "N", "N", "N", "Si", "Si", "Si", "Si", "Si", "Ir", "Ir", "Ir", "Ir", "Ir", "Ir", "Ir", "Ir", "Si", "Si", "Si", "Si", "Ir", "Ir", "Ir", "Ir", "Ir", "Ir", "Ir", "Ir", "Si", "Si", "Si", "Si", "Ir", "Ir", "Ir", "Ir", "Ir", "Ir", "Ir", "Ir", "Si", "Si", "Si", "Si", "Ir", "Ir", "Ir", "Ir", "Ir", "Ir", "Ir", "Ir", "Si", "Si"], "cartesian_positions_angstrom": [[-0.326, 6.719, -15.46], [-3.454, 3.872, -15.241], [2.999, 3.057, -15.182], [-0.172, 0.28, -15.112], [1.167, 5.125, -14.488], [3.807, 5.34, -13.415], [-2.827, 5.47, -13.361], [0.766, 2.537, -13.384], [-4.907, 3.586, -13.298], [-2.134, 2.681, -13.256], [-4.336, 1.381, -13.248], [-0.666, 4.534, -13.172], [-0.444, 6.961, -12.95], [-0.437, 0.605, -12.862], [2.91, 3.283, -12.808], [-3.129, 5.476, -10.787], [3.169, 3.642, -10.141], [-4.794, 2.825, -10.796], [-1.656, 2.75, -10.771], [3.251, 5.514, -10.773], [1.477, 2.718, -10.686], [-0.001, 5.617, -10.696], [-1.518, 8.184, -10.568], [1.653, 6.466, -10.103], [-0.055, 3.727, -10.094], [-3.204, 3.68, -10.047], [-1.55, 0.903, -10.054], [-6.367, 3.682, -9.991], [-1.619, 6.394, -9.937], [-3.195, 3.679, -8.108], [1.615, 6.448, -8.125], [-0.018, 3.695, -8.111], [-1.584, 0.92, -8.093], [-6.365, 3.679, -8.053], [-1.609, 6.423, -8.018], [3.186, 3.67, -8.138], [3.195, 5.509, -7.489], [1.584, 2.774, -7.479], [-1.597, 2.762, -7.47], [0.02, 5.525, -7.462], [-3.216, 5.51, -7.447], [-4.774, 2.749, -7.454], [0.001, -0.002, -7.441], [-4.777, 2.755, -5.502], [-3.2, 5.518, -5.497], [-1.593, 2.762, -5.51], [0.01, 5.521, -5.504], [-0.0, 0.002, -5.492], [1.593, 2.767, -5.514], [3.19, 5.518, -5.521], [-6.372, 3.684, -4.874], [3.183, 3.683, -4.87], [-3.186, 3.678, -4.868], [-1.595, 6.438, -4.874], [-1.6, 0.92, -4.874], [-0.001, 3.68, -4.873], [1.6, 6.438, -4.871], [-6.377, 3.682, -2.917], [3.188, 3.682, -2.917], [-3.188, 3.682, -2.917], [-1.594, 6.443, -2.917], [-1.594, 0.92, -2.917], [0.0, 3.682, -2.917], [1.594, 6.443, -2.917], [-4.783, 2.761, -2.277], [-3.188, 5.522, -2.277], [-1.594, 2.761, -2.277], [0.0, 5.522, -2.277], [0.0, 0.0, -2.277], [1.594, 2.761, -2.277], [3.188, 5.522, -2.277], [-4.783, 2.761, -0.32], [-3.188, 5.522, -0.32], [-1.594, 2.761, -0.32], [0.0, 5.522, -0.32], [0.0, 0.0, -0.32], [1.594, 2.761, -0.32], [3.188, 5.522, -0.32], [-6.377, 3.682, 0.32], [3.188, 3.682, 0.32], [-3.188, 3.682, 0.32], [-1.594, 6.443, 0.32], [-1.594, 0.92, 0.32], [0.0, 3.682, 0.32], [1.594, 6.443, 0.32], [-6.377, 3.682, 2.277], [3.188, 3.682, 2.277], [-3.188, 3.682, 2.277], [-1.594, 6.443, 2.277], [-1.594, 0.92, 2.277], [0.0, 3.682, 2.277], [1.594, 6.443, 2.277], [-4.783, 2.761, 2.917], [-3.188, 5.522, 2.917], [-1.594, 2.761, 2.917], [0.0, 5.522, 2.917], [0.0, 0.0, 2.917], [1.594, 2.761, 2.917], [3.188, 5.522, 2.917], [-4.786, 2.763, 4.858], [-3.192, 5.531, 4.86], [-1.595, 2.759, 4.862], [0.004, 5.53, 4.858], [0.0, 0.002, 4.86], [1.602, 2.764, 4.861], [3.191, 5.524, 4.86], [-6.379, 3.684, 5.517], [3.19, 3.691, 5.536], [-3.195, 3.688, 5.499], [-1.596, 6.444, 5.512], [-1.594, 0.913, 5.523], [0.004, 3.686, 5.488], [1.602, 6.446, 5.521], [0.012, 3.69, 7.414], [-3.202, 3.687, 7.426], [-1.595, 6.445, 7.446], [1.611, 6.453, 7.46], [-6.387, 3.688, 7.458], [-1.588, 0.899, 7.466], [3.177, 3.702, 7.484], [-1.595, 2.765, 8.024], [0.009, 5.531, 8.077], [1.583, 2.771, 8.106], [-4.787, 2.769, 8.115], [-3.196, 5.519, 8.117], [-1.585, 8.262, 8.14], [3.188, 5.543, 8.195], [-1.543, 2.784, 9.92], [0.0, 5.505, 9.995], [-3.197, 5.491, 10.041], [-4.824, 2.822, 10.045], [1.533, 2.766, 10.06], [-1.511, 8.243, 10.099], [3.22, 5.588, 10.168], [-0.036, 3.724, 10.65], [-1.481, 0.978, 10.68], [-3.167, 3.606, 10.68], [3.175, 3.701, 10.709], [-1.598, 6.35, 10.739], [-6.356, 3.729, 10.743], [1.517, 6.479, 10.773], [-1.038, 1.272, 12.414], [-2.834, 3.379, 12.423], [3.032, 3.4, 12.442], [1.352, 6.81, 12.509], [-1.495, 5.891, 12.502], [-0.497, 3.66, 12.744], [1.41, 1.71, 12.894], [4.886, 4.682, 13.438], [-3.1, 1.342, 13.69], [-0.381, 7.421, 13.909], [-3.66, 4.848, 13.97], [2.398, 4.171, 14.578], [-0.566, 1.464, 14.863], [-2.168, 3.214, 15.057], [0.926, 5.888, 15.097], [4.976, 4.58, 15.726], [1.829, 1.848, 15.255], [-1.446, 5.446, 15.726], [-4.642, 2.765, 15.618], [0.382, 3.534, 16.434], [3.453, 6.238, 16.383], [-7.254, 2.62, 16.676], [-4.182, 5.391, 16.676], [0.832, 6.101, 17.467], [-2.34, 3.31, 17.432], [2.4, 4.277, 17.641], [-0.724, 1.542, 17.597], [-1.567, 5.654, 18.115], [-4.75, 2.91, 18.031], [4.829, 4.752, 18.316], [1.652, 1.902, 18.386], [-0.14, 3.987, 19.059], [-3.326, 1.258, 19.039], [-0.51, 7.578, 19.36], [-3.613, 4.938, 19.316], [2.485, 4.172, 20.041], [-0.689, 1.361, 20.053], [0.961, 5.985, 20.446], [-2.222, 3.21, 20.278], [4.925, 4.57, 20.759], [1.716, 1.845, 20.782], [-1.46, 5.514, 21.012], [-4.651, 2.832, 20.847], [0.286, 3.485, 21.712], [3.437, 6.226, 21.668], [-7.252, 2.6, 21.995], [-4.123, 5.362, 21.965], [0.638, 6.008, 22.884], [-2.38, 3.373, 22.677], [2.364, 4.246, 22.9], [-0.732, 1.544, 22.842]]}, "structure_relaxed_in_r2scan": {"lattice_angstrom": [[6.377, 5.523, 0.0], [-7.971, 2.761, 0.0], [1.816, 1.756, 38.751]], "species": ["Si", "Si", "Ir", "Ir", "Ir", "Ir", "Ir", "Ir", "Ir", "Ir", "Si", "Si", "Ir", "Si", "Si", "Ga", "N", "Ga", "Ga", "Ga", "Ga", "Ga", "Ga", "N", "N", "N", "N", "N", "N", "Ga", "Ga", "Ga", "Ga", "Ga", "Ga", "Ga", "N", "N", "N", "N", "N", "N", "N", "Ga", "Ga", "Ga", "Ga", "Ga", "Ga", "Ga", "N", "N", "N", "N", "N", "N", "N", "Ga", "Ga", "Ga", "Ga", "Ga", "Ga", "Ga", "N", "N", "N", "N", "N", "N", "N", "Ga", "Ga", "Ga", "Ga", "Ga", "Ga", "Ga", "N", "N", "N", "N", "N", "N", "N", "Ga", "Ga", "Ga", "Ga", "Ga", "Ga", "Ga", "N", "N", "N", "N", "N", "N", "N", "Ga", "Ga", "Ga", "Ga", "Ga", "Ga", "Ga", "N", "N", "N", "N", "N", "N", "N", "Ga", "Ga", "Ga", "Ga", "Ga", "Ga", "Ga", "N", "N", "N", "N", "N", "N", "N", "Ga", "Ga", "Ga", "Ga", "Ga", "Ga", "Ga", "N", "N", "N", "N", "N", "N", "N", "Si", "Si", "Si", "Si", "Si", "Ir", "Ir", "Ir", "Ir", "Ir", "Ir", "Ir", "Ir", "Si", "Si", "Si", "Si", "Ir", "Ir", "Ir", "Ir", "Ir", "Ir", "Ir", "Ir", "Si", "Si", "Si", "Si", "Ir", "Ir", "Ir", "Ir", "Ir", "Ir", "Ir", "Ir", "Si", "Si", "Si", "Si", "Ir", "Ir", "Ir", "Ir", "Ir", "Ir", "Ir", "Ir", "Si", "Si"], "cartesian_positions_angstrom": [[-0.333, 6.746, -15.504], [-3.436, 3.829, -15.236], [3.005, 2.991, -15.162], [-0.212, 0.242, -15.15], [1.108, 5.13, -14.534], [3.777, 5.313, -13.435], [-2.841, 5.476, -13.323], [0.758, 2.492, -13.429], [-4.957, 3.545, -13.283], [-2.141, 2.677, -13.232], [-4.331, 1.374, -13.333], [-0.682, 4.508, -13.204], [-0.431, 6.912, -12.919], [-0.435, 0.543, -12.898], [2.873, 3.268, -12.813], [-3.133, 5.488, -10.776], [3.18, 3.659, -10.108], [-4.79, 2.839, -10.802], [-1.661, 2.759, -10.772], [3.253, 5.513, -10.802], [1.489, 2.735, -10.718], [0.0, 5.624, -10.706], [-1.511, 8.193, -10.596], [1.66, 6.475, -10.11], [-0.05, 3.732, -10.095], [-3.206, 3.69, -10.034], [-1.551, 0.909, -10.062], [-6.368, 3.695, -9.994], [-1.621, 6.404, -9.931], [-3.195, 3.686, -8.107], [1.62, 6.453, -8.142], [-0.014, 3.7, -8.129], [-1.582, 0.924, -8.112], [-6.364, 3.687, -8.069], [-1.606, 6.431, -8.026], [3.188, 3.676, -8.136], [3.198, 5.518, -7.477], [1.586, 2.78, -7.468], [-1.593, 2.767, -7.464], [0.025, 5.53, -7.457], [-3.212, 5.516, -7.43], [-4.776, 2.754, -7.447], [0.003, 0.007, -7.434], [-4.779, 2.757, -5.507], [-3.199, 5.52, -5.496], [-1.593, 2.764, -5.516], [0.012, 5.523, -5.511], [0.0, 0.006, -5.497], [1.592, 2.771, -5.518], [3.191, 5.522, -5.524], [-6.372, 3.688, -4.864], [3.184, 3.687, -4.86], [-3.187, 3.679, -4.859], [-1.592, 6.441, -4.865], [-1.597, 0.924, -4.863], [-0.001, 3.683, -4.863], [1.601, 6.441, -4.861], [-6.377, 3.682, -2.917], [3.188, 3.682, -2.917], [-3.188, 3.682, -2.917], [-1.594, 6.443, -2.917], [-1.594, 0.92, -2.917], [0.0, 3.682, -2.917], [1.594, 6.443, -2.917], [-4.783, 2.761, -2.277], [-3.188, 5.522, -2.277], [-1.594, 2.761, -2.277], [0.0, 5.522, -2.277], [0.0, 0.0, -2.277], [1.594, 2.761, -2.277], [3.188, 5.522, -2.277], [-4.783, 2.761, -0.32], [-3.188, 5.522, -0.32], [-1.594, 2.761, -0.32], [0.0, 5.522, -0.32], [0.0, 0.0, -0.32], [1.594, 2.761, -0.32], [3.188, 5.522, -0.32], [-6.377, 3.682, 0.32], [3.188, 3.682, 0.32], [-3.188, 3.682, 0.32], [-1.594, 6.443, 0.32], [-1.594, 0.92, 0.32], [0.0, 3.682, 0.32], [1.594, 6.443, 0.32], [-6.377, 3.682, 2.277], [3.188, 3.682, 2.277], [-3.188, 3.682, 2.277], [-1.594, 6.443, 2.277], [-1.594, 0.92, 2.277], [0.0, 3.682, 2.277], [1.594, 6.443, 2.277], [-4.783, 2.761, 2.917], [-3.188, 5.522, 2.917], [-1.594, 2.761, 2.917], [0.0, 5.522, 2.917], [0.0, 0.0, 2.917], [1.594, 2.761, 2.917], [3.188, 5.522, 2.917], [-4.786, 2.756, 4.865], [-3.192, 5.523, 4.865], [-1.595, 2.752, 4.869], [0.005, 5.522, 4.865], [0.0, -0.005, 4.866], [1.602, 2.756, 4.869], [3.192, 5.517, 4.866], [-6.378, 3.675, 5.514], [3.191, 3.684, 5.529], [-3.194, 3.681, 5.496], [-1.596, 6.436, 5.504], [-1.593, 0.906, 5.52], [0.004, 3.679, 5.484], [1.604, 6.439, 5.515], [0.015, 3.678, 7.422], [-3.201, 3.673, 7.436], [-1.596, 6.433, 7.45], [1.613, 6.44, 7.466], [-6.383, 3.672, 7.47], [-1.586, 0.885, 7.476], [3.181, 3.69, 7.49], [-1.592, 2.752, 8.014], [0.008, 5.522, 8.06], [1.589, 2.758, 8.089], [-4.782, 2.754, 8.109], [-3.193, 5.506, 8.111], [-1.583, 8.248, 8.132], [3.19, 5.529, 8.188], [-1.539, 2.764, 9.926], [-0.009, 5.493, 9.994], [-3.193, 5.475, 10.05], [-4.819, 2.799, 10.059], [1.544, 2.74, 10.063], [-1.512, 8.214, 10.115], [3.222, 5.566, 10.177], [-0.02, 3.708, 10.596], [-1.478, 0.953, 10.664], [-3.163, 3.595, 10.66], [3.178, 3.679, 10.699], [-1.601, 6.327, 10.741], [-6.36, 3.703, 10.705], [1.519, 6.452, 10.762], [-1.068, 1.265, 12.413], [-2.801, 3.382, 12.417], [3.025, 3.407, 12.451], [1.334, 6.741, 12.518], [-1.51, 5.848, 12.541], [-0.464, 3.609, 12.67], [1.442, 1.698, 12.887], [4.891, 4.698, 13.444], [-3.128, 1.36, 13.663], [-0.376, 7.39, 13.905], [-3.609, 4.87, 13.931], [2.409, 4.195, 14.589], [-0.588, 1.498, 14.817], [-2.173, 3.232, 15.062], [0.96, 5.925, 15.16], [4.989, 4.618, 15.746], [1.793, 1.872, 15.255], [-1.447, 5.464, 15.744], [-4.652, 2.822, 15.58], [0.401, 3.561, 16.424], [3.412, 6.239, 16.36], [-7.26, 2.673, 16.674], [-4.209, 5.43, 16.652], [0.811, 6.115, 17.507], [-2.383, 3.326, 17.417], [2.394, 4.311, 17.684], [-0.736, 1.595, 17.584], [-1.6, 5.685, 18.107], [-4.762, 2.939, 17.984], [4.842, 4.797, 18.323], [1.646, 1.927, 18.402], [-0.187, 4.017, 19.064], [-3.35, 1.277, 19.052], [-0.521, 7.609, 19.377], [-3.617, 4.95, 19.322], [2.503, 4.189, 20.056], [-0.669, 1.413, 20.028], [0.937, 5.982, 20.383], [-2.241, 3.226, 20.242], [4.94, 4.583, 20.754], [1.728, 1.859, 20.778], [-1.463, 5.549, 21.052], [-4.651, 2.836, 20.877], [0.302, 3.508, 21.722], [3.496, 6.234, 21.698], [-7.247, 2.626, 22.024], [-4.13, 5.369, 22.005], [0.661, 6.058, 22.813], [-2.365, 3.4, 22.639], [2.374, 4.285, 22.907], [-0.747, 1.549, 22.831]]}}], "notes_on_the_results": {"notes": ["the search could add or remove atoms at the chemical potentials given, as if from a reservoir, and the interface energy includes what that gained; had the two crystals been their only source, with pure elements left over, the same cells would give 1.83 J/m², or less if those elements reacted in turn"]}, "run_times": ["structure search with the learned potential PET-MAD, 2 runs (192 to 231 atoms): 826 to 1,065 s each on 16 vCPUs (AMD EPYC).", "r²SCAN relaxation in our DFT code (192 atoms): 316 s on 16 vCPUs (AMD EPYC).", "r²SCAN single point in our DFT code (192 atoms): 1,863 s on 16 vCPUs (AMD EPYC)."]}